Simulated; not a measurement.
{"formula": "Mg6Zn2Sn", "space_group": "Immm", "property": "Mössbauer parameters", "of": {"nucleus": "119Sn"}, "method": {"name": "r²SCAN", "program": "dft", "known_error": "In our tests its isomer shifts missed 27 measured ones by 0.12 mm/s on average, and its splittings were typically a quarter off, and too large for tin(II)."}, "notes": ["The parameters are for atoms at rest. Velocities are for the γ ray of 23.87 keV. The splitting has the sign of eQVzz, for the excited level's tabulated quadrupole moment Q of −132 mb (Stone, IAEA, INDC(NDS)-0833, 2021). A site's number counts its element's sites in the structure's order.", "The isomer shift is against CaSnO₃ or SnO₂, from the density at the nucleus by a straight line that is fitted to the measured shifts of 27 sites. How well it ranks similar crystals hasn't been tested.", "Spin–orbit coupling is left out, which can move the gradients at and beside Sn. In our tests it moved some heavy elements' by next to nothing, and Bi's in Bi₂Se₃ by over half."], "values": {"sites": {"Sn1": {"isomer_shift_mm_per_s": 2.17, "quadrupole_splitting_mm_per_s": 1.04, "Vzz_1e21_V_per_m2": -11.6, "asymmetry": 0.73, "Vzz_axis": "along b"}, "Sn2": {"isomer_shift_mm_per_s": 2.11, "quadrupole_splitting_mm_per_s": 0.23, "Vzz_1e21_V_per_m2": -2.72, "asymmetry": 0.33, "Vzz_axis": "along a"}}, "mean_isomer_shift_mm_per_s": 2.14}, "structure": {"cell": {"a": 8.603, "b": 8.934, "c": 9.812}, "sites": [["Mg", "8l", 0, 0.2062, 0.1743], ["Mg", "8m", 0.2918, 0, 0.2512], ["Mg", "8n", 0.3097, 0.2826, 0], ["Zn", "4e", 0.1512, 0, 0], ["Zn", "4i", 0, 0, 0.3754], ["Sn", "2b", 0, 0.5, 0.5], ["Sn", "2d", 0.5, 0, 0.5]], "relaxed_in": "r²SCAN", "starting_structure": "a calculated one from the Alexandria database"}, "ground_state": {"method": "r²SCAN", "program": "dft", "energy_above_hull_meV_per_atom": 73, "magnetic_order": "none"}, "notes_on_the_results": {"notes": ["At Sn2, a coarser mesh of k-points changes the quadrupole splitting by 0.02 mm/s.", "By Löwdin's projections, Sn1's valence shell holds 1.81 s and 4.20 p electrons, of which the p orbital along the axis of Vzz holds 1.47 electrons, and the two across it 1.36 each on average; Sn2's valence shell holds 1.81 s and 4.24 p electrons, of which the p orbital along the axis of Vzz holds 1.42 electrons, and the two across it 1.41 each on average. These counts move charge from anions to cations, so they compare only between sites with like neighbours, and to about 0.03 electron. In our tests an imbalance of under 0.2 electron followed the gradient poorly. In a few test crystals an s electron was worth about +3.6 mm/s of shift, and a p electron −0.4."]}, "run_times": {"this_property": ["r²SCAN single point with electric field gradients, 2 runs (18 atoms): 21 s (256 k-points) and 49 s (500 k-points) on 16 vCPUs (Intel Xeon).", "r²SCAN single point (18 atoms, 256 k-points): 26 s on 16 vCPUs (Intel Xeon).", "Together these used 26 vCPU-minutes."]}}